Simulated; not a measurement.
{"formula": "Rh2AuGa", "space_group": "P4/mmm", "property": "electric field gradients and quadrupole couplings", "method": {"name": "r²SCAN", "program": "dft", "known_error": "These runs use's own PAW data, which differ from the ground state's."}, "notes": ["The gradients are for atoms at rest. Vzz is the tensor's principal value of largest size. A coupling is the size of eQVzz/h, for the isotope's tabulated quadrupole moment Q (Stone, IAEA, INDC(NDS)-0833, 2021).", "Spin–orbit coupling is left out, which can move the gradients at and beside Au. In our tests it moved some heavy elements' by next to nothing, and Bi's in Bi₂Se₃ by over half."], "caution": "Some of these results are doubtful; see the notes after them.", "structure": {"cell": {"a": 2.945, "c": 6.762}, "sites": [["Rh", "2g", 0, 0, 0.2843], ["Au", "1c", 0.5, 0.5, 0], ["Ga", "1d", 0.5, 0.5, 0.5]], "relaxed_in": "r²SCAN", "starting_structure": "a calculated one from the Alexandria database"}, "values": {"sites": {"Rh": {"Vzz_1e21_V_per_m2": 1.16, "asymmetry": 0.0}, "Au": {"Vzz_1e21_V_per_m2": 2.5, "asymmetry": 0.0, "Vzz_axis": "along c", "isotope": "197Au", "quadrupole_coupling_size_MHz": 33.0, "highest_NQR_line_MHz": 16.5}, "Ga": {"Vzz_1e21_V_per_m2": -1.14, "asymmetry": 0.0, "isotope": "69Ga", "quadrupole_coupling_size_MHz": 4.71, "highest_NQR_line_MHz": 2.36}}}, "ground_state": {"method": "r²SCAN", "program": "dft", "energy_above_hull_meV_per_atom": 65, "magnetic_order": "none"}, "notes_on_the_results": {"notes": ["By Löwdin's projections in the DFT code, Au's d orbitals hold 9.68 electrons, and dxy + dx²−y² − (dxz + dyz)/2 − dz² is +0.02, with z along the axis of Vzz. These counts move charge from anions to cations, so they compare only between sites with like neighbours, and to about 0.03 electron. A positive imbalance makes Vzz more positive, but uneven p orbitals, which aren't counted, often outweigh it.", "The gradient at Au is less sure than the known error says. Those of linear gold(I) were 11 to 38% too small, and those of square-planar gold(III) up to 1.9 mm/s off, most of all where the measured one is near zero.", "At Rh and Ga, a coarser mesh of k-points may change the gradient by up to a quarter, or by 0.04 × 10²¹ V/m² where it is small."]}, "run_times": {"this_property": ["r²SCAN single point with electric field gradients (4 atoms, 17,248 k-points): 2.1 min on 4 vCPUs (Intel Xeon).", "r²SCAN single point with electric field gradients on a coarser k-mesh as a check (4 atoms, 6,776 k-points): 21 s on 4 vCPUs (Intel Xeon).", "r²SCAN single point (4 atoms, 3,388 k-points): 13 s on 4 vCPUs (AMD EPYC).", "Together these used 11 vCPU-minutes."]}}